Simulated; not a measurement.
{"formula": "MnPd7", "space_group": "Fm-3m", "property": "electric field gradients and quadrupole couplings", "method": {"name": "r²SCAN", "program": "our DFT code", "known_error": "In our tests on 74 crystals, none a known magnet or with a U, 83 quadrupole couplings lay typically 10% from the measured ones, but small ones can be far off, and in four salts with nearly degenerate d orbitals Fe's Mössbauer splittings were mostly 1.6 to 3 times too large."}, "notes": ["The gradients are for atoms at rest. Vzz is the tensor's principal value of largest size. A coupling is the size of eQVzz/h, for the isotope's tabulated quadrupole moment Q (Stone, IAEA, INDC(NDS)-0833, 2021). A site's number counts its element's sites in the structure's order.", "The gradients are those of the magnetic state, whose order, uneven filling of the orbitals or slight distortion can give a site a gradient or an asymmetry that the structure's symmetry forbids. Where it makes a site's atoms differ, the largest is given. An NQR line leaves out the hyperfine field of that order, which would split it.", "The remaining notes are on the crystal's structure and ground state.", "r²SCAN can give a metal moments that are too large, or that the real one lacks, and can choose the wrong order."], "caution": "Some of these results are doubtful; see the notes after them.", "values": {"sites": {"Mn": {"Vzz_1e21_V_per_m2": 0.0}, "Pd1": {"Vzz_1e21_V_per_m2": 0.0}, "Pd2": {"Vzz_1e21_V_per_m2": 2.74, "asymmetry": 0.23, "Vzz_axis": "along ⟨110⟩ (towards a neighbouring Mn)", "isotope": "105Pd", "quadrupole_coupling_size_MHz": 43.7, "highest_NQR_line_MHz": 13.0}}}, "structure": {"cell": {"a": 7.816}, "sites": [["Mn", "4a", 0, 0, 0], ["Pd", "4b", 0.5, 0.5, 0.5], ["Pd", "24d", 0, 0.25, 0.25]], "relaxed_in": "r²SCAN", "starting_structure": "a calculated one from the Open Quantum Materials Database"}, "ground_state": {"method": "r²SCAN", "program": "our DFT code", "energy_above_hull_meV_per_atom": 0, "magnetic_order": "ferromagnetic"}, "notes_on_the_results": {"notes": ["By Löwdin's projections, Pd2's d orbitals hold 9.34 electrons, and dxy + dx²−y² − (dxz + dyz)/2 − dz² is −0.04, with z along the axis of Vzz. These counts move charge from anions to cations, so they compare only between sites with like neighbours, and to about 0.03 electron. A positive imbalance makes Vzz more positive, but uneven p orbitals, which aren't counted, often outweigh it.", "The gradient at Pd2 is what is left of large parts that cancel. In our repeats of gradients over 0.3 × 10²¹ V/m² that passed our other checks, our DFT code's and VASP's sizes differed by over a quarter at 3 of 36 sites of Pd and 12 of 55 of Pt."]}, "run_times": {"this_property": ["Our DFT code, r²SCAN single point with electric field gradients (8 atoms, 15×15×15 k-mesh, spin-polarised): 28 s on 16 vCPUs (AMD EPYC).", "Our DFT code, r²SCAN single point with electric field gradients (8 atoms, 12×12×12 k-mesh, spin-polarised): 31 s on 4 vCPUs (AMD EPYC).", "Our DFT code, r²SCAN single point (8 atoms, 9×9×9 k-mesh, spin-polarised): 19 s on 4 vCPUs (AMD EPYC).", "Together these used 11 vCPU-minutes."]}}